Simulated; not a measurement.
{"formula": "BaPtCm2O5", "space_group": "P4/mbm", "property": "relaxed structure and formation energy", "method": {"name": "r²SCAN", "program": "dft", "known_error": "On compounds of Pa to Cm in our tests, with or without rVV10, it missed over 50 measured formation enthalpies by 0.07 to 0.08 eV per atom and 147 volumes by 2.2% on average."}, "notes": ["DFT took every step of the relaxation. No distortion of lower symmetry was looked for, except any that an order of spins or orbitals brings, so the crystal may be unstable against one.", "The values with spin–orbit coupling rest on a further run, with no atom moved and the spins started along c. All the others leave it out. With Pa to Cm we haven't tested the coupling's effect on the formation energy against measurement, and it can differ much between functionals and between programs.", "The hull is built from a list of measured and predicted phases of these elements, in the same method. Most of those were relaxed by a learned potential and then loosely by DFT, which in a few left the potential's cell as it was.", "In our tests the cohesive energies of 22 transition metals missed by 0.4 eV per atom on average, and a compound carries its elements' errors in proportion.", "In our tests the cohesive energies of Th to Cm missed by up to 1 eV per atom.", "The density takes Cm's mass number as 247.", "A label such as O1 counts that element's sites, in the structure's order.", "Our list of phases has no other structure of this formula, so none was compared.", "Nearly all the compounds of Cm from which the hull is built are copies of like elements' compounds, so a missing competing phase is likelier than usual.", "Curium has no stable isotope, so this crystal is radioactive.", "Its gap is called direct or indirect in the zone of the magnetic cell, which is twice as large as the crystal's primitive cell and folds its bands.", "The gap in r²SCAN is typically 20 to 30% too narrow, by our tests.", "With spin–orbit coupling a gap in r²SCAN is usually too narrow, so it needn't be nearer the real one than the gap without.", "r²SCAN can choose the wrong magnetic order, or give one to a crystal that really has none."], "caution": "Some of these results are doubtful; see the notes after them.", "structure": {"cell": {"a": 6.72, "c": 5.935}, "sites": [["Ba", "2a", 0, 0, 0], ["Pt", "2d", 0, 0.5, 0], ["Cm", "4h", 0.174, 0.674, 0.5], ["O", "2b", 0, 0, 0.5], ["O", "8k", 0.359, 0.859, 0.253]], "relaxed_in": "r²SCAN", "before_relaxation": {"source": "a guess, made by putting other elements into another crystal's structure, with its cell estimated from like compounds, by learned potentials and a fit to DFT's volumes", "space_group": "P4/mbm", "cell": {"a": 6.708, "c": 5.947}, "sites": [["Ba", "2a", 0, 0, 0], ["Pt", "2d", 0, 0.5, 0], ["Cm", "4h", 0.1745, 0.6745, 0.5], ["O", "2b", 0, 0, 0.5], ["O", "8k", 0.3608, 0.8608, 0.2572]]}}, "values": {"formation_energy_eV_per_atom": -2.787, "energy_above_hull_meV_per_atom": 0, "cohesive_energy_eV_per_atom": 6.06, "band_gap_eV": 2.89, "gap_is_direct": true, "least_direct_gap_eV": 2.89, "density_g_per_cm3": 11.23, "volume_Å3_per_atom": 14.89, "magnetic_order": "antiferromagnetic", "kind_of_order_is_decided_in_this_method": true, "net_moment_μB_per_formula_unit": 0.0, "formation_energy_with_spin_orbit_eV_per_atom": -2.769, "band_gap_with_spin_orbit_eV": 2.55, "dimensions_of_bonding": 3, "is_polar": false, "nearest_neighbours_Å": {"Pt–O": 2.01, "Cm–O": 2.29, "Ba–O": 2.97}, "neighbours": {"Ba": "10 O (2 at 2.97 and 8 at 3.00 Å)", "Pt": "4 O at 2.01 Å [PtO₄ square, angles 83 to 97°]", "Cm": "8 O (2 at 2.29, 2 at 2.48 and 4 at 2.58 Å)", "O1": "4 Cm at 2.48 Å and 2 Ba at 2.97 Å", "O2": "1 Pt at 2.01 Å, 3 Cm (1 at 2.29 and 2 at 2.58 Å) and 2 Ba at 3.00 Å"}, "shortest_distances_of_other_pairs_Å": {"Cm–Cm": 3.31, "Ba–Pt": 3.36, "Pt–Cm": 3.4, "Ba–Cm": 3.87}, "lowest_mixture_of_other_formulas": [{"formula": "Cm2O3", "space_group": "Ia-3", "share_of_atoms": 0.556, "formation_energy_eV_per_atom": -3.499, "structure_is_by_analogy": true}, {"formula": "Ba4Pt3O9", "space_group": "P1", "share_of_atoms": 0.296, "formation_energy_eV_per_atom": -1.93, "structure_is_from": "the Materials Project"}, {"formula": "Ba2PtO3", "space_group": "Immm", "share_of_atoms": 0.111, "formation_energy_eV_per_atom": -2.184, "structure_is_by_analogy": true}, {"formula": "Pt", "share_of_atoms": 0.037}], "energy_above_that_mixture_meV_per_atom": -29}, "notes_on_the_results": {"notes": ["Through its 10 O, Ba shares faces with 8 Cm, edges with 4 Ba and 4 Pt, and corners with 2 Ba and 8 Cm. Through its 4 O, Pt shares edges with 4 Ba and 4 Cm, and corners with 4 Cm. Through its 8 O, Cm shares faces with 4 Ba and 5 Cm, edges with 2 Pt, and corners with 4 Ba, 2 Pt and 2 Cm.", "The formation energy is relative to bcc Ba, fcc Pt, antiferromagnetic distorted double hcp Cm and O₂ molecules.", "The relaxed crystal is itself among the listed phases, one built by analogy with a form of BaSm₂PtO₅.", "Its band edges weren't searched for again with spin–orbit coupling, so its gap with that may be too wide."]}, "run_times": {"relaxation_and_ground_state": ["r²SCAN single point, 14 runs (spin-polarised): from 34 s (18 atoms, 36 k-points, light settings) to 2.0 min (18 atoms, 144 k-points) on 4 vCPUs (Intel Xeon), summing to 12 min.", "r²SCAN single point (36 atoms, 72 k-points, spin-polarised): 45 s on 16 vCPUs (Intel Xeon).", "r²SCAN relaxation, 2 runs (spin-polarised): 83 s (18 atoms, 36 k-points, 7 steps) and 2.6 min (36 atoms, 72 k-points, 4 steps) on 16 vCPUs (Intel Xeon).", "r²SCAN single point with band energies, 3 runs (36 atoms, spin-polarised): from 35 s (18 k-points, bands at 10 k-points) to 1.9 min (72 k-points, bands at 34 k-points) on 16 vCPUs (Intel Xeon), summing to 3.6 min.", "r²SCAN+SOC single point with band energies (36 atoms, 18 k-points, bands at 10 k-points): 11 min on 16 vCPUs (Intel Xeon).", "Together these used 5.8 vCPU-hours."]}}